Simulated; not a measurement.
{"formula": "Y6Bi3SbTe2", "space_group": "C2/m", "property": "electric field gradients and quadrupole couplings", "method": {"name": "r²SCAN+rVV10", "program": "dft", "known_error": "In our tests on 74 crystals, 83 quadrupole couplings of various elements lay typically 10% from the measured ones, and within 25% four times in five, though small ones can be far off."}, "notes": ["The gradients are for atoms at rest. Vzz is the tensor's principal value of largest size. A coupling is the size of eQVzz/h, for the isotope's tabulated quadrupole moment Q (Stone, IAEA, INDC(NDS)-0833, 2021, and for Bi arXiv:2503.19488). A site's number counts its element's sites in the structure's order. The gradients are calculated with harder PAW data than usual, which can change the gradients at elements other than Bi by about a tenth.", "Spin–orbit coupling is left out, which can move the gradients at and beside Bi, Sb and Te. In our tests it moved some heavy elements' by next to nothing, and Bi's in Bi₂Se₃ by over half."], "caution": "Some of these results are doubtful; see the notes after them.", "structure": {"cell": {"a": 19.189, "b": 4.405, "c": 8.796, "beta": 103.2}, "sites": [["Y", "4i", 0.164, 0, 0.5788], ["Y", "4i", 0.1649, 0, 0.0857], ["Y", "4i", 0.4986, 0, 0.7445], ["Bi", "2a", 0, 0, 0], ["Bi", "4i", 0.3315, 0, 0.6667], ["Sb", "2c", 0, 0, 0.5], ["Te", "4i", 0.3328, 0, 0.1655]], "relaxed_in": "r²SCAN+rVV10", "starting_structure": "a calculated one from the Alexandria database"}, "values": {"sites": {"Y1": {"Vzz_1e21_V_per_m2": -2.55, "asymmetry": 0.11}, "Y2": {"Vzz_1e21_V_per_m2": 0.22, "asymmetry": 0.11}, "Y3": {"Vzz_1e21_V_per_m2": 2.6, "asymmetry": 0.0}, "Bi1": {"Vzz_1e21_V_per_m2": -5.81, "asymmetry": 0.28, "Vzz_axis": "at 18° to its shortest bond (to Y)", "isotope": "209Bi", "quadrupole_coupling_size_MHz": 59.3, "highest_NQR_line_MHz": 9.81}, "Bi2": {"Vzz_1e21_V_per_m2": 3.24, "asymmetry": 0.84, "Vzz_axis": "at 72° to its shortest bond (to Y)", "isotope": "209Bi", "quadrupole_coupling_size_MHz": 33.1, "highest_NQR_line_MHz": 5.18}, "Sb": {"Vzz_1e21_V_per_m2": -1.53, "asymmetry": 0.83, "isotope": "121Sb", "quadrupole_coupling_size_MHz": 20.1, "highest_NQR_line_MHz": 5.46}, "Te": {"Vzz_1e21_V_per_m2": -1.95, "asymmetry": 0.45}}}, "ground_state": {"method": "r²SCAN+rVV10", "program": "dft", "energy_above_hull_meV_per_atom": 6, "magnetic_order": "none"}, "notes_on_the_results": {"notes": ["At Bi2, a coarser mesh of k-points changes the gradient by 9%.", "By Löwdin's projections, Bi1's p orbital along the axis of Vzz holds 1.33 electrons, and the two across it 1.33 each on average; Bi2's p orbital along the axis of Vzz holds 1.33 electrons, and the two across it 1.32 each on average. These counts move charge from anions to cations, so they compare only between sites with like neighbours, and to about 0.03 electron. In our tests an imbalance of under 0.2 electron followed the gradient poorly.", "At Y1, Y2, Y3, Sb and Te, a coarser mesh of k-points may change the gradient by up to a quarter, or by 0.04 × 10²¹ V/m² where it is small.", "Where the asymmetry is near 1, Vzz's sign and axis say little."]}, "run_times": {"this_property": ["r²SCAN+rVV10 single point with electric field gradients, 2 runs (12 atoms, 800 eV cutoff): 42 s (288 k-points) and 3.3 min (600 k-points) on 16 vCPUs (Intel Xeon).", "r²SCAN+rVV10 single point (12 atoms, 288 k-points): 55 s on 16 vCPUs (Intel Xeon).", "Together these used 78 vCPU-minutes."]}}